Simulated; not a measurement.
{"formula": "BaLa2Ag2In2", "space_group": "R-3m", "property": "electric field gradients and quadrupole couplings", "method": {"name": "r²SCAN", "program": "dft", "known_error": "In our tests on 74 crystals, 83 quadrupole couplings of various elements lay typically 10% from the measured ones, and within 25% four times in five, though small ones can be far off."}, "notes": ["The gradients are for atoms at rest. Vzz is the tensor's principal value of largest size. A coupling is the size of eQVzz/h, for the isotope's tabulated quadrupole moment Q (Stone, IAEA, INDC(NDS)-0833, 2021).", "Spin–orbit coupling is left out, which can move the gradients at and beside In. In our tests it moved some heavy elements' by next to nothing, and Bi's in Bi₂Se₃ by over half."], "caution": "Some of these results are doubtful; see the notes after them.", "structure": {"cell": {"a": 5.017, "c": 30.148}, "sites": [["Ba", "3a", 0, 0, 0], ["La", "6c", 0, 0, 0.1291], ["Ag", "6c", 0, 0, 0.4134], ["In", "6c", 0, 0, 0.2514]], "relaxed_in": "r²SCAN", "starting_structure": "a calculated one from the Alexandria database"}, "values": {"sites": {"Ba": {"Vzz_1e21_V_per_m2": 1.06, "asymmetry": 0.0, "isotope": "137Ba", "quadrupole_coupling_size_MHz": 6.02, "highest_NQR_line_MHz": 3.01}, "La": {"Vzz_1e21_V_per_m2": 6.48, "asymmetry": 0.0, "isotope": "139La", "quadrupole_coupling_size_MHz": 32.3, "highest_NQR_line_MHz": 6.92}, "Ag": {"Vzz_1e21_V_per_m2": 11.7, "asymmetry": 0.0}, "In": {"Vzz_1e21_V_per_m2": 4.15, "asymmetry": 0.0, "Vzz_axis": "along c", "isotope": "115In", "quadrupole_coupling_size_MHz": 77.5, "highest_NQR_line_MHz": 12.9}}}, "ground_state": {"method": "r²SCAN", "program": "dft", "energy_above_hull_meV_per_atom": 87, "magnetic_order": "none"}, "notes_on_the_results": {"notes": ["By Löwdin's projections, In's p orbital along the axis of Vzz holds 0.85 electrons, and the two across it 0.87 each on average. These counts move charge from anions to cations, so they compare only between sites with like neighbours, and to about 0.03 electron. In our tests an imbalance of under 0.2 electron followed the gradient poorly.", "At Ba, La and Ag, a coarser mesh of k-points may change the gradient by up to a quarter, or by 0.04 × 10²¹ V/m² where it is small."]}, "run_times": {"this_property": ["r²SCAN single point with electric field gradients, 2 runs (7 atoms): 15 s (2,048 k-points) and 22 s (1,323 k-points) on 16 vCPUs (Intel Xeon).", "r²SCAN single point (7 atoms, 400 k-points): 36 s on 4 vCPUs (Intel Xeon).", "Together these used 12 vCPU-minutes."]}}